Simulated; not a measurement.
{"formula": "Sc4MgNi", "space_group": "F-43m", "property": "orbital make-up of the electronic states", "method": {"name": "r²SCAN, with Löwdin's projections of the states", "program": "our DFT code", "known_error": "In our tests on 61 crystals, our DFT code and VASP agreed within 0.05 eV on a centre and 1 point on a share nine times in ten, but another choice of orbitals often changes a share by 10 to 60% of itself, and typically moves a centre by 0.1 eV, or by 0.3 for an early metal's d and 0.7 for a metal's p."}, "notes": ["Our DFT code projects the states on free atoms' orbitals, made orthogonal by Löwdin's method, and our own script averages over energy, so counts and shares are approximate.", "A shell's centre is the mean energy of the middle 80% of its filled states, over all its element's atoms, and its marks are the means around their 10% and 90% points. Its count includes its share of the bonds, so a formally empty shell has one too.", "Energies are from the Fermi level, and states are counted down to −12 eV, or −17 for Sc 3d. A shell may have gaps between its marks, so its centre is a mean and needn't be a level. Weight in a distant band can pull a mark far out, and the centre too.", "Densities of states are of both spins, and are converged to about 5%, except beside narrow peaks and in dips. Those at the Fermi level are averaged over about 0.1 eV, so beside a steep edge they take in its tail.", "The rest of the states lies in shells that aren't named, such as most elements' outer s, or in no orbital, as between the atoms. Most metals' empty p shells aren't projected on, so their neighbours' counts and shares take in part of that weight.", "The d shell of Sc is wide enough to take in part of the neighbours' states, so its weight in the filled states and at the Fermi level can be too high."], "caution": "The crystal's structure or ground state is in some doubt; see the notes after the results.", "values": {"filled_shells": {"Sc 3d": {"electrons_per_atom": 1.9, "centre_eV": -1.15, "lower_mark_eV": -2.8, "upper_mark_eV": -0.2}, "Ni 3d": {"electrons_per_atom": 8.9, "centre_eV": -2.25, "lower_mark_eV": -2.6, "upper_mark_eV": -1.6}}, "states_at_the_fermi_level_per_eV_per_atom": 0.97, "mean_states_per_eV_per_atom_in_ranges_from_the_fermi_level": {"−1.5 to 0 eV": 0.81, "−0.3 to 0 eV": 1.32, "0 to 0.3 eV": 0.87, "0 to 1.5 eV": 1.17}, "shares_at_the_fermi_level_percent": {"Sc 3d": 67, "Ni 3d": 5, "the rest": 29}, "states_at_the_fermi_level_per_eV_per_atom_of_its_element": {"Sc 3d": 0.97, "Ni 3d": 0.27}}, "structure": {"cell": {"a": 12.752}, "sites": [["Sc", "16e", 0.0956, 0.0956, 0.0956], ["Sc", "24f", 0.3139, 0, 0], ["Sc", "24g", 0.5641, 0.25, 0.25], ["Mg", "16e", 0.3311, 0.3311, 0.3311], ["Ni", "16e", 0.8918, 0.8918, 0.8918]], "relaxed_in": "r²SCAN", "starting_structure": "a calculated one from the Alexandria database"}, "ground_state": {"method": "r²SCAN", "program": "our DFT code", "energy_above_hull_meV_per_atom": 18, "magnetic_order": "ferromagnetic", "kind_of_order_is_decided_in_this_method": false}, "notes_on_the_results": {"notes": ["Within 1.5 eV of the Fermi level the density of states, per eV and atom and averaged over about 0.1 eV, is highest (1.70) at the upper end of that range. Within 1.5 eV of the Fermi level it is lowest (0.41) at −1.35 eV.", "The remaining notes are on the crystal's structure and ground state.", "The magnetic order is undecided, since the lowest states are too close to rank with confidence. DFT often gives a metal weak moments that the real one lacks, so this one's may not be real."]}, "run_times": {"this_property": ["Our DFT code, r²SCAN single point with density of states (24 atoms, 5×5×5 k-mesh, 9×9×9 k-mesh for the density of states, spin-polarised): 3.3 min on 16 vCPUs (Intel Xeon)."]}}